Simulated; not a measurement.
{"formula": "Na2HgThS4", "space_group": "P2/m", "property": "spin–orbit splittings at the band edges", "method": {"name": "r²SCAN with spin–orbit coupling", "program": "dft", "known_error": "In our tests on 11 semiconductors with no atom heavier than tellurium, r²SCAN's split-off energies were typically 5% under the measured ones (in Carrier and Wei, arXiv:cond-mat/0403409), while its gaps are usually too narrow, and its spin splittings have had only one test against measurement (Sakano et al., arXiv:1205.3005)."}, "notes": ["The bands, and so the gap, were made self-consistent with spin–orbit coupling, with no atom moved.", "The crystal has an inversion, which with time reversal keeps every level twofold, so no band's spins are split.", "Coordinates of k are in the reciprocal axes of the conventional cell.", "The remaining notes are on the crystal's structure and ground state.", "The gap in r²SCAN is typically 20 to 30% too narrow, by our tests."], "structure": {"cell": {"a": 6.95, "b": 4.053, "c": 7.19, "beta": 111.26}, "sites": [["Na", "1a", 0, 0, 0], ["Na", "1e", 0.5, 0.5, 0], ["Hg", "1f", 0, 0.5, 0.5], ["Th", "1g", 0.5, 0, 0.5], ["S", "2m", 0.2368, 0, 0.7189], ["S", "2n", 0.2721, 0.5, 0.2511]], "relaxed_in": "r²SCAN", "starting_structure": "a calculated one from the Alexandria database"}, "values": {"r²SCAN_gap_without_the_coupling_eV": 1.51, "r²SCAN_gap_with_the_coupling_eV": 1.49, "valence_top_at": "zone-boundary point k = (0.5, 0, −0.5)", "conduction_bottom_at": "Γ", "valence_spin_splitting_meV": 0, "valence_spin_splitting_coefficient_α_eV_Å": 0, "conduction_spin_splitting_meV": 0, "conduction_spin_splitting_coefficient_α_eV_Å": 0}, "ground_state": {"method": "r²SCAN", "program": "dft", "energy_above_hull_meV_per_atom": 73, "magnetic_order": "none"}, "notes_on_the_results": {"notes": ["Without the coupling, neither edge is a threefold level that lies clear of the other bands, so no split-off energy is given."]}, "run_times": {"this_property": ["r²SCAN+SOC single point with band energies (8 atoms, 54 k-points, with a search for the band edges over many further k-points): 11 s on 16 vCPUs (Intel Xeon)."]}}